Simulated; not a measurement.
{"formula": "CsWAsO6", "space_group": "Ima2", "property": "relaxed structure and formation energy", "method": {"name": "r²SCAN", "program": "dft", "known_error": "On oxides and halides in our tests, it missed measured formation enthalpies by 0.07 eV per atom and volumes by 1% on average. Its competing phases and elements may have used any of our builds. Put on one zero, their energies agreed within 0.13 meV per atom in nine of ten, but about one magnetic run in fifty ended in another state."}, "notes": ["A learned potential took the relaxation's first steps, and DFT finished it. No distortion of lower symmetry was looked for, except any that an order of spins or orbitals brings, so the crystal may be unstable against one.", "The values with spin–orbit coupling rest on a further run, with no atom moved. All the others leave it out.", "The hull is built from a list of measured and predicted phases of these elements, in the same method. Most of those were relaxed by a learned potential and then loosely by DFT, which in a few left the potential's cell as it was.", "In our tests the cohesive energies of 22 transition metals missed by 0.4 eV per atom on average, and a compound carries its elements' errors in proportion.", "A label such as O1 counts that element's sites, in the structure's order.", "The formation energy is relative to bcc Cs, bcc W, black As (not its usual form) and O₂ molecules.", "Our list of phases has no other structure of this formula, so none was compared.", "The gap in r²SCAN is typically 20 to 30% too narrow, by our tests."], "values": {"formation_energy_eV_per_atom": -1.975, "energy_above_hull_meV_per_atom": 10, "cohesive_energy_eV_per_atom": 5.15, "band_gap_eV": 2.75, "gap_is_direct": false, "least_direct_gap_eV": 2.96, "density_g_per_cm3": 6.59, "volume_Å3_per_atom": 13.65, "magnetic_order": "none", "formation_energy_with_spin_orbit_eV_per_atom": -1.968, "band_gap_with_spin_orbit_eV": 2.74, "least_direct_gap_with_spin_orbit_eV": 2.92, "dimensions_of_bonding": 3, "is_polar": true, "nearest_neighbours_Å": {"W–O": 1.81, "As–O": 1.82, "Cs–O": 3.01}, "neighbours": {"Cs": "12 O at 3.01 to 3.45 Å [3 more O at 3.63 to 3.68 Å]", "W": "6 O at 1.81 to 2.11 Å [WO₆ octahedron, uneven bonds, angles 84 to 97°]", "As": "6 O (2 at 1.82, 2 at 1.83 and 2 at 1.84 Å) [AsO₆ octahedron]", "O1": "2 As at 1.82 Å (139° apart) and 1 Cs at 3.01 Å", "O2": "2 W at 1.81 and 2.11 Å (137° apart) and 3 Cs (1 at 3.07 and 2 at 3.43 Å)", "O3 and O4": "1 As at 1.83 to 1.84 Å, 1 W at 1.89 to 1.90 Å (As–O–W 138 to 144°) and 2 Cs at 3.08 to 3.45 Å"}, "shortest_distances_of_other_pairs_Å": {"W–W": 3.65, "Cs–W": 3.97}, "lowest_mixture_of_other_formulas": [{"formula": "Cs6W11O36", "space_group": "R-3c", "share_of_atoms": 0.535, "formation_energy_eV_per_atom": -2.405}, {"formula": "CsAs3O8", "space_group": "C2/c", "share_of_atoms": 0.364, "formation_energy_eV_per_atom": -1.452, "structure_is_from": "the Materials Project"}, {"formula": "CsAsO3", "space_group": "P2_1/c", "share_of_atoms": 0.101, "formation_energy_eV_per_atom": -1.674, "structure_is_by_analogy": true}], "energy_above_that_mixture_meV_per_atom": 10}, "structure": {"cell": {"a": 6.803, "b": 9.901, "c": 7.295}, "sites": [["Cs", "4b", 0.25, 0.132, 0], ["W", "4b", 0.25, 0.7426, 0.2614], ["As", "4a", 0, 0, 0.4897], ["O", "4b", 0.25, 0.064, 0.4894], ["O", "4b", 0.25, 0.6779, 0.4933], ["O", "8c", 0.0543, 0.6262, 0.813], ["O", "8c", 0.0548, 0.6246, 0.169]], "relaxed_in": "r²SCAN", "before_relaxation": {"source": "a guess, made by putting other elements into another crystal's structure, and relaxing or resizing it with learned potentials", "space_group": "Ima2", "cell": {"a": 6.811, "b": 9.901, "c": 7.324}, "sites": [["Cs", "4b", 0.25, 0.1331, 0], ["W", "4b", 0.25, 0.7404, 0.2648], ["As", "4a", 0, 0, 0.4877], ["O", "4b", 0.25, 0.0643, 0.4883], ["O", "4b", 0.25, 0.6759, 0.4934], ["O", "8c", 0.0547, 0.6268, 0.8122], ["O", "8c", 0.0555, 0.6244, 0.1684]]}}, "notes_on_the_results": {"notes": ["Through its 6 O, W shares corners with 2 W (W–O–W 137°) and 4 As. Through its 6 O, As shares corners with 4 W and 2 As (As–O–As 139°). That count leaves out Cs.", "The relaxed crystal is itself among the listed phases, one built by analogy with a form of CsVWO₆.", "No moments survive from a start with parallel spins.", "The band gap is indirect, from the zone-boundary point k = (0, 1, 0) to Γ. The least direct gap lies at the zone-boundary point k = (0.5, 0.5, 0). Here k is in the reciprocal axes of the conventional cell."]}, "run_times": {"relaxation_and_ground_state": ["The learned potential PET-MAD, first guess at the structure, which DFT may not use (18 atoms): 11 s on 4 vCPUs (AMD EPYC).", "r²SCAN single point, 2 runs (18 atoms): 12 s (3×3×3 k-mesh) and 31 s (48 k-points, spin-polarised) on 4 vCPUs (Intel Xeon).", "r²SCAN relaxation, 2 runs (18 atoms): 9 s (48 k-points, 8 steps) and 18 s (180 k-points, 2 steps) on 16 vCPUs.", "r²SCAN single point with band energies (18 atoms, 48 k-points, bands at 51 k-points): 17 s on 16 vCPUs (Intel Xeon).", "r²SCAN single point with band energies (18 atoms, 48 k-points, bands at 13 k-points): 23 s on 4 vCPUs (Intel Xeon).", "r²SCAN+SOC single point with band energies (18 atoms, 3×3×3 k-mesh, bands at 10 k-points): 14 s on 16 vCPUs (Intel Xeon).", "Together these used 21 vCPU-minutes."]}}